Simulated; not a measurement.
{"formula": "AgCuAl2S4", "space_group": "I-42m", "property": "lattice thermal conductivity", "of": {"temperature_K": 300}, "method": {"name": "the phonons' Boltzmann equation with three-phonon, four-phonon and isotope scattering, and wave-like tunnelling between branches, on forces from r²SCAN", "program": "The DFT code, phono3py 4.13 and FourPhonon 1.3, with our own scripts for the force constants", "known_error": "In our test of r²SCAN near 300 K on 44 crystals that are bonded in three dimensions, it lay typically 13% above single crystals' measured values and 50% above polycrystals', and one in ten was off by a factor of 2."}, "notes": ["Ag and Cu are ordered here on sites with like surroundings, over which a real sample may mix them at random. The conductivity is the ordered model's. Scattering by disorder is left out, so the disordered alloy's may be several times lower, above all where it mixes unlike masses.", "The conductivity is a mean over directions, for the perfect lattice as it is at 0 K, whether or not that survives to this temperature.", "The force constants were fitted to the forces in 140 randomly displaced supercells, with Born charges found by perturbation theory with r²SCAN.", "The strongest bonds set the cubic forces' share, which says little of a loosely held atom.", "The carriers' medians are weighted by the heat that each mode carries, and that of the free path needn't be the product of the other two. These medians follow whichever modes still carry the heat, so more scattering can raise them.", "The carriers' speed along a direction is only its part that way, and the figures that name no direction are of the mean.", "Branches are counted from the lowest at each wavevector.", "The phonons' mesh has 1,210 wavevectors, and a listed mode's share of the heat is that of all its equivalent wavevectors together. The modes nearest Γ also stand for the longer waves that the mesh misses, so their shares, and those of the lowest frequencies, depend on the mesh. The four-phonon rates are sampled at random, so the lifetime and share of a mode that is scattered mostly that way can be far off.", "Tunnelling between branches is in the conductivity, and is left out of the shares of the heat and of the medians.", "The grains' walls are taken to scatter every phonon. The values by axis within one grain have the bulk crystal's tunnelling.", "Wavevectors q are in the reciprocal axes of the conventional cell.", "The remaining notes are on the crystal's structure and ground state.", "r²SCAN puts Cu's and Ag's filled d levels too high, so such a compound's gap is typically 0.6 to 1.1 eV too narrow, and can close."], "structure": {"cell": {"a": 5.307, "c": 11.192}, "sites": [["Ag", "2a", 0, 0, 0], ["Cu", "2b", 0, 0, 0.5], ["Al", "4d", 0, 0.5, 0.25], ["S", "8i", 0.2329, 0.2329, 0.3651]], "relaxed_in": "r²SCAN", "starting_structure": "a calculated one from the Alexandria database"}, "values": {"conductivity_W_per_m_K": 3.4, "conductivity_by_axis_W_per_m_K": {"a": 4.2, "b": 4.2, "c": 1.9}, "isotopically_pure_conductivity_W_per_m_K": 3.5, "conductivity_in_100_nm_grains_W_per_m_K": 2.4, "conductivity_by_axis_within_one_100_nm_grain_W_per_m_K": {"a": 3.1, "b": 3.1, "c": 0.93}, "frequency_below_which_heat_is_carried_in_100_nm_grains_cm-1": {"50%": 117, "90%": 233}, "percent_of_heat_by_the_lowest_three_branches_in_100_nm_grains": 31, "lattice_thermal_diffusivity_mm2_per_s": 1.9, "isochoric_heat_capacity_MJ_per_m3_K": 1.84, "heat_carriers": {"median_free_path_nm": 18, "median_speed_km_per_s": 2.7, "median_lifetime_ps": 6.5, "percent_of_heat_capacity_that_carries_half_the_heat": 1.2}, "heat_carriers_along_the_best_direction": {"median_speed_km_per_s": 2.3, "median_lifetime_ps": 4.2, "percent_of_heat_capacity_that_carries_half_the_heat": 1.4}, "heat_carriers_along_the_worst_direction": {"median_speed_km_per_s": 1.9, "median_lifetime_ps": 36, "percent_of_heat_capacity_that_carries_half_the_heat": 0.06}, "frequency_below_which_heat_is_carried_cm-1": {"50%": 60, "90%": 205}, "percent_of_heat_by_frequency_cm-1": {"0 to 50": 48, "50 to 100": 4, "100 to 150": 33, "150 to 200": 5, "200 to 250": 4, "250 to 300": 1, "300 to 350": 1, "over 350": 5}, "percent_of_heat_by_branch": {"1": 24, "2": 17, "3": 10, "4": 1, "5": 0, "6": 0, "7 to 24": 48}, "modes_that_carry_the_most_heat": [{"branch": 1, "at": "q = (1/11, 0, 0)", "equivalent_wavevectors": 4, "frequency_cm-1": 16, "speed_km_per_s": 2.7, "lifetime_ps": 150, "percent_of_heat": 5.0}, {"branch": 1, "at": "q = (1/11, 0, 1/5)", "equivalent_wavevectors": 8, "frequency_cm-1": 18, "speed_km_per_s": 2.1, "lifetime_ps": 120, "percent_of_heat": 4.3}, {"branch": 2, "at": "q = (1/11, 0, 0)", "equivalent_wavevectors": 4, "frequency_cm-1": 18, "speed_km_per_s": 3.0, "lifetime_ps": 76, "percent_of_heat": 3.2}, {"branch": 3, "at": "q = (1/11, 0, 0)", "equivalent_wavevectors": 4, "frequency_cm-1": 29, "speed_km_per_s": 4.7, "lifetime_ps": 30, "percent_of_heat": 3.2}, {"branch": 1, "at": "q = (1/11, 1/11, 0)", "equivalent_wavevectors": 4, "frequency_cm-1": 16, "speed_km_per_s": 2.0, "lifetime_ps": 180, "percent_of_heat": 2.9}, {"branch": 1, "at": "q = (1/11, 1/11, 1/5)", "equivalent_wavevectors": 8, "frequency_cm-1": 22, "speed_km_per_s": 2.0, "lifetime_ps": 88, "percent_of_heat": 2.7}, {"branch": 1, "at": "q = (0, 0, 1/5)", "equivalent_wavevectors": 2, "frequency_cm-1": 16, "speed_km_per_s": 2.6, "lifetime_ps": 140, "percent_of_heat": 2.3}, {"branch": 2, "at": "q = (0, 0, 1/5)", "equivalent_wavevectors": 2, "frequency_cm-1": 16, "speed_km_per_s": 2.6, "lifetime_ps": 140, "percent_of_heat": 2.3}], "heat_capacity_weighted_anharmonic_linewidth_percent_of_frequency": 3.3, "cubic_forces_at_classical_thermal_displacements_percent_of_harmonic": 21, "four_phonon_percent_of_heat_carrying_phonons_scattering": 18, "tunnelling_percent_of_conductivity": 4}, "ground_state": {"method": "r²SCAN", "program": "dft", "energy_above_hull_meV_per_atom": 39, "magnetic_order": "none"}, "notes_on_the_results": {"notes": ["The conductivity would be 25% higher without four-phonon scattering, and 1% lower in the relaxation-time approximation.", "Our own correction for the longest sound waves, which phono3py's mesh samples poorly, gives 13% of the conductivity.", "Tunnelling isn't calculated again for the mean values without four-phonon scattering, with one isotope of each element and in grains, but is held at 0.15 W/(m K).", "By the fitted force constants, the lowest optical mode at Γ is 71 cm⁻¹, moving the atoms mostly perpendicular to c, with 59% of its kinetic energy on Ag, 20% on S and 15% on Al; and the lowest mode of the waves that double the cell, at q = (1/2, 1/2, 0), is 44 cm⁻¹, moving the atoms mostly perpendicular to c, with 73% of its kinetic energy on Ag, 14% on Cu and 13% on S.", "A separate calculation of its harmonic spectrum, by frozen waves, found no imaginary mode at its own wavevectors."]}, "run_times": {"this_property": ["Drawing of randomly displaced supercells: 1 s on 4 vCPUs (AMD EPYC).", "r²SCAN single point, 70 runs: from 7 s (40 atoms, 9 k-points) to 41 s (24 atoms, 32 k-points) on 16 vCPUs, summing to 15 min.", "r²SCAN single point, 74 runs: from 12 s (24 atoms, 9 k-points) to 26 s (32 atoms, 12 k-points) on 4 vCPUs (AMD EPYC), summing to 22 min.", "r²SCAN DFPT permittivity and Born charges with their ground state (8 atoms, 5×5×5 k-mesh, further k-points of its own for the field's response): 16 s on 16 vCPUs (AMD EPYC).", "phono3py and FourPhonon, phonon Boltzmann transport with three-phonon scattering and randomly sampled four-phonon processes, after a fit of force constants to given forces (8 atoms, 1,210 three-phonon q-points): 3.0 min on 16 vCPUs (AMD EPYC).", "Together these used 6.4 vCPU-hours."]}}